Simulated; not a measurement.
{"formula": "B", "space_group": "R-3m", "property": "point defect", "of": {"defect": "B vacancy", "site": ["B", "18h", 0.1371, 0.8629, 0.1424]}, "method": {"name": "HSE06 supercell at one k-point, with the atoms held where r²SCAN left them after a search in PBEsol, and corrected for its size", "program": "VASP 6.6.1, with our DFT code for the band gap and the permittivities, and pydefect 0.10.1 for the correction", "known_error": "This sort of defect wasn't checked systematically, but donors' levels deeper than 0.1 eV were 0.3 eV from measured ones on average, and anion vacancies' 0.5 eV."}, "notes": ["The remaining notes are on the crystal's structure and ground state.", "The gap in r²SCAN is typically 20 to 30% too narrow, by our tests."], "caution": "The crystal's structure or ground state is in some doubt; see the notes after the results.", "values": {"host_band_gap_eV": 2.1, "stable_charges": [0, -1, -2], "transition_levels": [{"charges": "0/-1", "above_valence_band_eV": 0.5, "below_conduction_band_eV": 1.61}, {"charges": "-1/-2", "above_valence_band_eV": 1.61, "below_conduction_band_eV": 0.49}]}, "structure": {"cell": {"a": 4.899, "c": 12.514}, "sites": [["B", "18h", 0.1185, 0.8815, 0.3914], ["B", "18h", 0.1371, 0.8629, 0.1424]], "relaxed_in": "r²SCAN", "starting_structure": "a measured one from the Crystallography Open Database"}, "ground_state": {"method": "r²SCAN", "program": "our DFT code", "energy_above_hull_meV_per_atom": 0, "magnetic_order": "none"}, "notes_on_the_results": {"notes": ["Charges from +3 to −3 were calculated, in a supercell of 96 atoms whose images lie 9.8 Å apart. There, at one mean-value k-point, away from Γ, VASP relaxed 17 defect structures with PBEsol, and then, with r²SCAN, the best at each charge that the defect held. A relaxation stops, often at its first step in the second functional, once it is predicted to gain under 4 meV more in the first or 8 meV in the second, and that gain is counted. One that runs out of steps may have up to 50 meV left. The size correction (after Kumagai and Oba) uses a static permittivity of 7.4 to 10.1 by axis. Of two sites it is on the one that is lowest at a charge of +1, by 1.30 eV in PBEsol. Its other charges were started only there, and on another site its levels may differ.", "VASP then ran HSE06 on five of the defect's structures and on the perfect cell, with the atoms held. Those are the states that were stable in r²SCAN or might become so, and the hybrid hasn't tested any other charge. The valence-band top is the perfect cell's highest level, moved by r²SCAN's step from its k-point to the true top, and the gap of 2.1 eV is HSE06's by our DFT code.", "As the Fermi level rises through the gap, the defect's charge goes from 0 to −1, then −2. (0/−1) lies 0.50 eV above the valence-band top and 1.61 eV below the conduction-band bottom. (−1/−2) lies 1.61 eV above the valence-band top and 0.49 eV below the conduction-band bottom. No positive state was found to be stable in the gap (though the crossing (+1/0) lies only 0.08 eV inside the valence band).", "Counting from the valence-band top, the study from r²SCAN's energies, in the same gap, has (0/−1) at 0.62 eV; (−1/−2) at 1.60 eV.", "At a charge of 0, with one unpaired electron and 48% of the atoms' spin on three B, its 7 nearest B (at first 1.77 to 2.01 Å away) move by under 0.05 Å on average. At a charge of −1, its 7 nearest B (at first 1.77 to 2.01 Å away) move by up to 0.1 Å outwards and 0.3 Å inwards. At a charge of −2, with one unpaired electron and 48% of the atoms' spin on three B, its 7 nearest B (at first 1.77 to 2.01 Å away) move by under 0.05 Å on average.", "The remaining notes are on the crystal's structure and ground state.", "Learned potentials relaxed some other structures of this formula and put them higher, and DFT didn't calculate them, so one may still be lower."]}, "run_times": {"this_property": ["Our DFT code, r²SCAN single point (12 atoms, 5×5×5 k-mesh): 3 s on 4 vCPUs (AMD EPYC).", "Our DFT code, HSE06 single point with band energies (12 atoms, 5×5×5 k-mesh, bands at 5 k-points): 15 s on 16 vCPUs (AMD EPYC).", "Our DFT code, r²SCAN single point with band energies (12 atoms, 6×6×6 k-mesh, bands at 4 k-points): 8 s on 4 vCPUs (Intel Xeon).", "Our DFT code, r²SCAN DFPT Γ-point phonons, permittivity and Born charges with their ground state (12 atoms, 6×6×6 k-mesh, 6×6×6 k-mesh for the density and further k-points of its own for the field's response): 7 s on 16 vCPUs (AMD EPYC).", "pydefect, finite-size charge corrections, 22 runs: 2 to 3 s each on 4 vCPUs (Intel Xeon), summing to 45 s.", "Its runs, timed or not, include those on the perfect crystal, and the semilocal search for the defect's structures."]}}